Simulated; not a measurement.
{"formula": "Mn3NiPd12", "space_group": "P4/mmm", "property": "Bader charges", "method": {"name": "r²SCAN, with Bader's analysis of the density", "program": "our DFT code", "known_error": "In our tests on over 100 crystals, our DFT code's and VASP's mean charges of an element differed by 0.01 e in the median, and by about 0.3 e at most, in perchlorates, where our DFT code's match a calculation with all the electrons."}, "notes": ["Sites are numbered by element in the order of the structure's list, and are given only where an element's atoms differ by 0.05 e or more.", "A Bader charge is not an oxidation state: in a salt it's usually smaller, and in an alloy it also counts how the atoms share the space.", "Our own script averages the atoms' charges, and gives any maximum of the density on a bond between two like atoms of a non-metal or metalloid to those atoms.", "Electrons between the atoms, as in an electride, count as an atom's unless the density has a maximum there.", "The remaining notes are on the crystal's structure and ground state.", "r²SCAN can give a metal moments that are too large, or that the real one lacks, and can choose the wrong order."], "structure": {"cell": {"a": 3.88, "c": 15.569}, "sites": [["Mn", "1a", 0, 0, 0], ["Mn", "2g", 0, 0, 0.252], ["Ni", "1b", 0, 0, 0.5], ["Pd", "1c", 0.5, 0.5, 0], ["Pd", "1d", 0.5, 0.5, 0.5], ["Pd", "2h", 0.5, 0.5, 0.2529], ["Pd", "4i", 0, 0.5, 0.1264], ["Pd", "4i", 0, 0.5, 0.3793]], "relaxed_in": "r²SCAN", "starting_structure": "a calculated one from the Alexandria database"}, "values": {"mean_charges_e": {"Mn": 0.97, "Ni": 0.37, "Pd": -0.27}, "charges_of_unlike_sites_e": {"Pd1": -0.33, "Pd2": -0.12, "Pd3": -0.33, "Pd4": -0.32, "Pd5": -0.22}, "mean_basin_volumes_Å3": {"Mn": 10.8, "Ni": 11.2, "Pd": 15.9}}, "ground_state": {"method": "r²SCAN", "program": "our DFT code", "energy_above_hull_meV_per_atom": 20, "magnetic_order": "ferromagnetic"}, "run_times": {"this_property": ["Our DFT code, r²SCAN single point with Bader charges (16 atoms, 864 k-points, spin-polarised): 90 s on 16 vCPUs (AMD EPYC)."]}}